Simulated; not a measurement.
{"formula": "AgGaTe2", "space_group": "I-42d", "property": "the optical frequencies, with the atoms that move in each", "method": {"name": "lattice dynamics at Γ, starting from the crystal as relaxed in revTPSS", "program": "VASP 6.6.1", "run_in": "revTPSS", "as_run": ["VASP calculated the vibrations at Γ from displacements in revTPSS, for the relaxed crystal."], "in_general": "The harmonic frequencies at the zone centre of the primitive cell are calculated in the ground state's own method and magnetic order, for a metal or an insulator. They leave out the longitudinal shift, anharmonicity and the rest of the zone, so they can't show that a crystal is stable. Against 15 or more crystals' measurements, r²SCAN's and HSE06's highest frequency was typically 2 or 3% off, more if soft. Our DFT code gives the force constants, or VASP the forces on displaced atoms, from which our own scripts take them. The scripts impose the crystal's symmetry and the acoustic sum rule, and find the modes."}, "notes": ["VASP calculated the vibrations at Γ from displacements in revTPSS, for the relaxed crystal."], "structure": {"cell": {"a": 6.345, "c": 12.109}, "sites": [["Ag", "4a", 0, 0, 0], ["Ga", "4b", 0, 0, 0.5], ["Te", "8d", 0.2665, 0.25, 0.125]], "relaxed_in": "revTPSS", "starting_structure": "a measured one from the Crystallography Open Database"}, "values": {"lowest_optical_vibration_at_Γ_in_cm⁻¹": 25, "highest_vibration_at_Γ_without_the_longitudinal_shift_in_cm⁻¹": 198}, "notes_on_the_results": {"notes": ["Optical vibrations at Γ in cm⁻¹, each with the element that has the largest share of its kinetic energy: 25 (×2, 53% Ag), 49 (40% Ag), 54 (63% Ag), 61 (×2, 50% Te), 111 (×2, 63% Ag), 120 (100% Te), 124 (49% Te), 124 (100% Te), 129 (61% Te), 133 (×2, 58% Te), 136 (100% Te), 190 (×2, 60% Ga), 190 (56% Ga), 197 (76% Ga), 198 (×2, 76% Ga). In a polar crystal these are the transverse frequencies.", "Each element's frequency in cm⁻¹, if one of its atoms moved in every primitive cell, all in step, with the other atoms held, as a root mean square over sites and directions: Ag 88, Ga 164 and Te 120. The root mean square of all the frequencies at Γ, with the three acoustic ones as zero, is 126 cm⁻¹."]}, "run_times": {"this_calculation": ["VASP, revTPSS forces in one displaced cell for Γ phonons, 14 runs (8 atoms): from 2.2 min (147 k-points) to 25 min (600 k-points) on 16 vCPUs, summing to 2.4 h."]}}